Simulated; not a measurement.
{"formula": "RbCuIrBr6", "space_group": "C2", "property": "orbital make-up of the electronic states", "method": {"name": "r²SCAN+rVV10, with Löwdin's projections of the states", "program": "our DFT code", "known_error": "In our tests on 61 crystals, our DFT code and VASP agreed within 0.05 eV on a centre and 1 point on a share nine times in ten, but another choice of orbitals often changes a share by 10 to 60% of itself, and typically moves a centre by 0.1 eV, or by 0.3 for an early metal's d and 0.7 for a metal's p."}, "notes": ["Our DFT code projects the states on free atoms' orbitals, made orthogonal by Löwdin's method, and our own script averages over energy, so counts and shares are approximate.", "A shell's centre is the mean energy of the middle 80% of its filled states, over all its element's atoms, and its marks are the means around their 10% and 90% points. Its count includes its share of the bonds, so a formally empty shell has one too.", "Energies are from the valence-band top, and states are counted down to −12 eV, or −17 for Rb 4p and Br 4p. A shell may have gaps between its marks, so its centre is a mean and needn't be a level. Weight in a distant band can pull a mark far out, and the centre too.", "The shares of the highest filled and the lowest empty state are means over any states that are degenerate with them. Those within 0.3 eV can differ, since a flatter band nearby can outweigh that state.", "The rest of the states lies in shells that aren't named, such as most elements' outer s, or in no orbital, as between the atoms. Most metals' empty p shells aren't projected on, so their neighbours' counts and shares take in part of that weight.", "These states are calculated without spin–orbit coupling, which would split Br 4p, Ir 5d and Rb 4p.", "The remaining notes are on the crystal's structure and ground state.", "r²SCAN binds monovalent Cu in halides too weakly against divalent Cu and the metal, by 0.3 to 0.5 eV for each Cu atom in our tests against measurement. So it makes the real CuCl, CuBr and CuI unstable, and halides with less Cu too stable.", "Without a U, the gap in r²SCAN+rVV10 of a compound with moments on an open d shell can be several times too narrow.", "r²SCAN+rVV10 can choose the wrong magnetic order, or give one to a crystal that really has none."], "caution": "The crystal's structure or ground state is in some doubt; see the notes after the results.", "structure": {"cell": {"a": 6.455, "b": 11.427, "c": 7.662, "beta": 90.56}, "sites": [["Rb", "2a", 0, 0, 0], ["Cu", "2b", 0, 0.3384, 0.5], ["Ir", "2b", 0, 0.6764, 0.5], ["Br", "4c", 0.1453, 0.5192, 0.3175], ["Br", "4c", 0.1824, 0.8282, 0.3254], ["Br", "4c", 0.1926, 0.1877, 0.2999]], "relaxed_in": "r²SCAN+rVV10", "starting_structure": "a calculated one from the Alexandria database"}, "values": {"filled_shells": {"Rb 4p": {"electrons_per_atom": 6.0, "centre_eV": -10.45, "lower_mark_eV": -10.5, "upper_mark_eV": -10.4}, "Cu 3d": {"electrons_per_atom": 9.5, "centre_eV": -2.32, "lower_mark_eV": -3.9, "upper_mark_eV": -0.8}, "Ir 5d": {"electrons_per_atom": 7.6, "centre_eV": -2.33, "lower_mark_eV": -4.7, "upper_mark_eV": -0.2}, "Br 4p": {"electrons_per_atom": 5.4, "centre_eV": -2.77, "lower_mark_eV": -4.9, "upper_mark_eV": -0.7}}, "shares_within_0.3_eV_of_the_valence_band_top_percent": {"Br 4p": 47, "Ir 5d": 40, "Cu 3d": 12, "the rest": 2}, "shares_within_0.3_eV_of_the_conduction_band_bottom_percent": {"Br 4p": 44, "Cu 3d": 44, "Ir 5d": 9, "the rest": 2}, "shares_of_the_highest_filled_state_percent": {"Br 4p": 47, "Ir 5d": 30, "Cu 3d": 21, "the rest": 2}, "shares_of_the_lowest_empty_state_percent": {"Cu 3d": 46, "Br 4p": 41, "Ir 5d": 9, "the rest": 4}, "other_spins_edge_below_the_valence_band_top_eV": 0.13, "other_spins_edge_above_the_conduction_band_bottom_eV": 1.87, "top_and_bottom_have_opposite_spins": false}, "ground_state": {"method": "r²SCAN+rVV10", "program": "our DFT code", "energy_above_hull_meV_per_atom": 66, "magnetic_order": "ferromagnetic", "kind_of_order_is_decided_in_this_method": false}, "notes_on_the_results": {"notes": ["The highest energy at which Rb 4p holds most of the states is −10.39 eV, and the next band begins 4.65 eV above that.", "The remaining notes are on the crystal's structure and ground state.", "The crystal's relaxation began in space group P312 with 9 atoms in the primitive cell, and didn't keep that symmetry.", "The magnetic order is undecided, since the lowest states are too close to rank with confidence."]}, "run_times": {"this_property": ["Our DFT code, r²SCAN+rVV10 single point with density of states (9 atoms, 100 k-points, 800-point k-mesh for the density of states, spin-polarised): 2.5 min on 16 vCPUs (Intel Xeon)."]}}